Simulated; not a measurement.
{"formula": "K3LaU2S6", "space_group": "C2/m", "property": "effective masses", "method": {"name": "r²SCAN+rVV10 without spin–orbit coupling or phonons, as the bare bands' conductivity masses, averaged over each edge's carriers at 300 K", "program": "The DFT code and BoltzTraP2 26.3.1", "known_error": "We have no test on magnets or on f bands, whose masses depend strongly on the functional."}, "notes": ["A carrier's mass is the harmonic mean over directions.", "The distance to the next band is the least at one k-point, among the states within 0.1 eV of the edge.", "The masses are averaged over magnetic domains.", "A density-of-states mass is that of one band with both spins which would hold as many carriers.", "The moments are held in their order, which a real crystal may have lost at 300 K. Another order, even of nearly the same energy, can halve or double a heavy mass.", "In reality an actinide's 5f bands are much changed by spin–orbit coupling and by correlation, which are left out, so the figures for any edge that is made of them are only a rough guide.", "Coordinates of k are in the reciprocal axes of the conventional cell.", "The remaining notes are on the crystal's structure and ground state.", "A partly filled 5f shell has several states in r²SCAN, and a calculation can end in one that is up to 0.1 eV per atom above the lowest, with another gap and another ranking of the magnetic orders.", "The ground state's moments on uranium are the spins alone, without the orbital moments that spin–orbit coupling brings. The real moments on uranium, and their order, may be quite different, or they may vanish.", "r²SCAN puts the filled 5f levels of uranium too high and the empty ones too low, so the real gap may be much wider than r²SCAN's.", "With spin–orbit coupling a gap in r²SCAN+rVV10 is usually too narrow, so it needn't be nearer the real one than the gap without.", "r²SCAN+rVV10 can choose the wrong magnetic order, or give one to a crystal that really has none."], "caution": "Some of these results are doubtful; see the notes after them.", "structure": {"cell": {"a": 7.252, "b": 12.555, "c": 7.659, "beta": 108.38}, "sites": [["K", "2a", 0, 0, 0], ["K", "4g", 0, 0.3346, 0], ["La", "2d", 0, 0.5, 0.5], ["U", "4h", 0, 0.1668, 0.5], ["S", "4i", 0.2297, 0, 0.7103], ["S", "8j", 0.2405, 0.3297, 0.7098]], "relaxed_in": "r²SCAN+rVV10", "starting_structure": "a calculated one from the Alexandria database"}, "values": {"electron_mass_mₑ": 0.34, "electron_masses_by_direction_mₑ": {"along b": 0.25, "at 2° from a": 0.28, "at 2° from the normal to the ab plane": 0.74}, "electron_density_of_states_mass_mₑ": 0.58, "effective_density_of_conduction_states_at_300_K_per_cm3": 1.1e+19, "conduction_bottom_at": "zone-boundary point k = (0, 1, 0)", "distance_to_the_next_conduction_band_of_its_spin_eV": 0.45, "distance_to_the_conduction_bottom_of_the_other_spin_eV": 0.32, "hole_mass_mₑ": 2.5, "hole_masses_by_direction_mₑ": {"along a": 1.7, "along b": 1.7, "normal to the ab plane": 42}, "hole_density_of_states_mass_mₑ": 6.5, "effective_density_of_valence_states_at_300_K_per_cm3": 4.2e+20, "valence_top_at": "zone-boundary point k = (0.5, 0.5, −0.5)", "distance_to_the_next_valence_band_of_its_spin_eV": 0.0, "distance_to_the_valence_top_of_the_other_spin_eV": 2.76}, "ground_state": {"method": "r²SCAN+rVV10", "program": "dft", "energy_above_hull_meV_per_atom": 2, "magnetic_order": "ferromagnetic", "kind_of_order_is_decided_in_this_method": false}, "notes_on_the_results": {"notes": ["Spin–orbit coupling, which is left out, takes much of r²SCAN+rVV10's gap, so the real masses may be far from these, and even several times lighter.", "The valence band comes within 0.02 eV of its top at the zone-boundary point k = (0, 1, 0) too.", "The gap of these bands, 0.11 eV, is well under HSE06's, 0.83, so a light band's mass is probably too light.", "The remaining notes are on the crystal's structure and ground state.", "The magnetic order is undecided, since an order that lay near or below parallel spins in rougher runs has no final run on this structure."]}, "run_times": {"this_property": ["r²SCAN+rVV10 single point with band energies, 5 runs (12 atoms, 5×5×5 k-mesh, spin-polarised): from 52 s (bands at 92 k-points) to 96 s (bands at 320 k-points) on 16 vCPUs (Intel Xeon), summing to 5.8 min.", "BoltzTraP2, band interpolation and Boltzmann transport (12 atoms, 10 bands, 619 irreducible k-points): 9 s on 4 vCPUs (AMD EPYC).", "Together these used 93 vCPU-minutes."]}}